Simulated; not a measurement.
{"formula": "SrAl3Ge", "space_group": "I4mm", "property": "electric field gradients and quadrupole couplings", "method": {"name": "r²SCAN", "program": "dft", "known_error": "In our tests on 74 crystals, 83 quadrupole couplings of various elements lay typically 10% from the measured ones, and within 25% four times in five, though small ones can be far off."}, "notes": ["The gradients are for atoms at rest. Vzz is the tensor's principal value of largest size. A coupling is the size of eQVzz/h, for the isotope's tabulated quadrupole moment Q (Stone, IAEA, INDC(NDS)-0833, 2021). A site's number counts its element's sites in the structure's order."], "caution": "Some of these results are doubtful; see the notes after them.", "values": {"sites": {"Sr": {"Vzz_1e21_V_per_m2": 0.21, "asymmetry": 0.0, "isotope": "87Sr", "quadrupole_coupling_size_MHz": 1.53, "highest_NQR_line_MHz": 0.255}, "Al1": {"Vzz_1e21_V_per_m2": 1.28, "asymmetry": 0.0, "Vzz_axis": "along c (towards a neighbouring Ge)", "isotope": "27Al", "quadrupole_coupling_size_MHz": 4.54, "highest_NQR_line_MHz": 1.36}, "Al2": {"Vzz_1e21_V_per_m2": 1.79, "asymmetry": 0.27, "Vzz_axis": "at right angles to c", "isotope": "27Al", "quadrupole_coupling_size_MHz": 6.34, "highest_NQR_line_MHz": 1.87}, "Ge": {"Vzz_1e21_V_per_m2": 1.6, "asymmetry": 0.0, "isotope": "73Ge", "quadrupole_coupling_size_MHz": 7.57, "highest_NQR_line_MHz": 1.26}}}, "structure": {"cell": {"a": 4.445, "c": 10.988}, "sites": [["Sr", "2a", 0, 0, 0], ["Al", "2a", 0, 0, 0.3757], ["Al", "4b", 0, 0.5, 0.2475], ["Ge", "2a", 0, 0, 0.6139]], "relaxed_in": "r²SCAN", "starting_structure": "a calculated one from the Alexandria database"}, "ground_state": {"method": "r²SCAN", "program": "dft", "energy_above_hull_meV_per_atom": 74, "magnetic_order": "none"}, "notes_on_the_results": {"notes": ["By Löwdin's projections, Al1's p orbital along the axis of Vzz holds 0.71 electrons, and the two across it 0.81 each on average; Al2's p orbital along the axis of Vzz holds 0.57 electrons, and the two across it 0.71 each on average. These counts move charge from anions to cations, so they compare only between sites with like neighbours, and to about 0.03 electron. In our tests an imbalance of under 0.2 electron followed the gradient poorly.", "At Sr and Ge, a coarser mesh of k-points may change the gradient by up to a quarter, or by 0.04 × 10²¹ V/m² where it is small."]}, "run_times": {"this_property": ["r²SCAN single point with electric field gradients, 2 runs (5 atoms): 13 s (1,600 k-points) and 23 s (3,888 k-points) on 4 vCPUs (AMD EPYC).", "r²SCAN single point (5 atoms, 864 k-points): 12 s on 4 vCPUs (AMD EPYC).", "Together these used 3.2 vCPU-minutes."]}}